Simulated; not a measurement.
{"formula": "CaMg3Rh4", "space_group": "P4/mmm", "property": "plasma frequency and Fermi velocity", "method": {"name": "r²SCAN", "program": "The DFT code and BoltzTraP2 26.3.1", "known_error": "In our tests on 28 metals, its plasma frequencies missed the measured ones by 13% in the median and were mostly too high, most of all in the magnets Fe and FeSn, at 1.7 and 2.6 times the measured."}, "notes": ["BoltzTraP2 interpolated the bands from 390 irreducible k-points. The sums over the Fermi surface are at 300 K, without spin–orbit coupling. The plasma frequency is Drude's, unscreened. All electrons are taken to have one mean free path λ, which isn't calculated. Correlations that make electrons heavier are left out."], "structure": {"cell": {"a": 4.473, "c": 6.358}, "sites": [["Ca", "1a", 0, 0, 0], ["Mg", "1b", 0, 0, 0.5], ["Mg", "1c", 0.5, 0.5, 0], ["Mg", "1d", 0.5, 0.5, 0.5], ["Rh", "4i", 0, 0.5, 0.2653]], "relaxed_in": "r²SCAN", "starting_structure": "a calculated one from the Alexandria database"}, "values": {"plasma_frequency_eV": 5.85, "rms_fermi_velocity_1e5_m_per_s": 6.57, "resistivity_times_mean_free_path_1e-16_ohm_m2": 9.78, "lowest_plasma_frequency_eV": 5.8, "highest_plasma_frequency_eV": 5.87, "resistivity_times_mean_free_path_along_best_axis_1e-16_ohm_m2": 9.58, "resistivity_times_mean_free_path_along_worst_axis_1e-16_ohm_m2": 9.89}, "ground_state": {"method": "r²SCAN", "program": "dft", "energy_above_hull_meV_per_atom": 82, "magnetic_order": "none"}, "notes_on_the_results": {"notes": ["The plasma frequency is 5.87 eV in the ab plane and 5.80 along c, with a root mean square of 5.85. On their own k-mesh, these sums have 0.48 states per eV and atom at the Fermi level.", "The resistivity times λ is 9.89 × 10⁻¹⁶ Ω m² in the ab plane and 9.58 along c, with a harmonic mean of 9.78."]}, "run_times": {"this_property": ["r²SCAN single point with band energies, 2 runs (8 atoms, 384 k-points): 18 s (bands at 72 k-points) and 32 s (bands at 168 k-points) on 4 vCPUs (Intel Xeon).", "r²SCAN single point with band energies, 3 runs (8 atoms, 384 k-points): from 6 s (bands at 390 k-points) to 11 s (bands at 320 k-points) on 16 vCPUs, summing to 23 s.", "BoltzTraP2, band interpolation and Boltzmann transport, 3 runs (8 atoms, 9 bands): from 9 s (72 irreducible k-points) to 18 s (390 irreducible k-points) on 4 vCPUs (AMD EPYC), summing to 42 s.", "Together these used 12 vCPU-minutes."]}}